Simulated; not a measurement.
{"property": "how strain changes a hop's barrier", "host": "wurtzite ZnO", "formula": "ZnO", "defect": "Cd on a site of Zn paired with a vacancy of Zn", "symbol": "Cd_Zn–v_Zn", "method": "Plane-wave PAW DFT, in a supercell of 140 sites with one k-point away from Γ, Gaussian smearing of 0.01 eV and no symmetry, at 0 K and without vibrations, dispersion or spin–orbit coupling. The starts are the lowest form and the highest saddle of the lowest path for long-range travel that a search with elastic bands had found in r²SCAN, without strain and with an older build. That path keeps the vacancy within 4.6 Å of the guest. r²SCAN relaxed the atoms to 0.005 eV/Å without strain, and to 0.01 at each strain of the series. The saddle, to twice those forces, came from a minimum-mode search that tested its curvature and order once but not its ends, and was mostly followed by relaxations across that mode and our own Newton steps along it. HSE06 and PBEsol each moved the atoms again, without strain. Each method has its own lattice and elastic constants, and its cutoff's middle is 570 eV in r²SCAN, 510 eV in HSE06 and 510 eV in PBEsol. Each relaxed cell was searched for lower electronic states. A strained one starts from the unstrained structure and magnetic order, so another form may come lower under strain. Dipoles come from the stress less the perfect supercell's, averaged over the defect's own symmetry. Charged formation energies have Kumagai and Oba's correction, with r²SCAN's static permittivity and its slope in the strain. Their dipoles take the band edge's own slope, in place of the program's estimated offset. A barrier is a plain difference of energies.", "known_error": "This kind missed its check against measurements. The main methods missed five measured migration volumes, all small, by 93% of their mean size on average. Only one was in a host with a gap, germanium, where r²SCAN has the right sign but over twice the size. No saddle's anisotropy was checked. A migration volume can depend on the supercell's size, mostly in oxides and Ge. In r²SCAN a larger supercell changed 13 of 77 migration volumes by over 10% and 0.5 Å³, with a median of 19% among those. Ten of them were among the 32 in oxides, and two among the five in Ge.", "definitions": "Strain and stress are positive in tension. The conventional cell's a lies along x and its b in the plane of x and y, and tensors are listed as xx, yy, zz, yz, xz and xy. The elastic dipole is minus the formation energy's slope in the strain, with the atoms' chemical potentials fixed. The relaxation volume is that energy's slope in the pressure, where 1 Å³ is 6.24 meV/GPa. It's the crystal's change of volume at a fixed number of sites. An atom's listed neighbours are only its nearest, and may leave out bonds that are over about a tenth longer. So these volumes and the series leave out the new site that a vacancy's atom may take elsewhere, which its formation volume and enthalpy would include. A charged defect's values depend on where its electrons go, and have the Fermi level tied to the valence band's top unless they name the conduction band. Where a strain splits either edge, dipoles and slopes take its mean. The barrier is the saddle's energy over the lowest form's, which needn't lie beside it, and leaves out the defect's formation. The migration dipole is the saddle's less the mean over the lowest form's orientations, and a positive migration volume means that pressure raises the barrier. Under biaxial strain the crystal is a film on the named plane with a free face, and under uniaxial stress a bar along the named direction with free sides, both by linear elasticity. Slopes are for the printed orientation under each equivalent plane or direction. The series takes at each sign the one that lowers the energy most, as if the defect could turn, and does so for the form and the saddle separately, so it gives the easiest copy of this hop, which needn't be enough for long-range travel. The barrier's slopes hold only while a strain splits the lowest form's orientations by less than kT.", "notes": ["Another saddle on the path lay within 0.15 eV of this one, and could become the highest under strain.", "Another form lay within 0.15 eV of the lowest, and could fall below it under strain.", "Another path's top lay within 0.15 eV of this saddle, and could come lower under strain.", "This charge needn't be the stable one at a given Fermi level."], "host_crystal": {"space_group": "P6_3mc", "a_b_c_Å": {"r²SCAN": [3.236, 3.236, 5.211], "HSE06": [3.249, 3.249, 5.221], "PBEsol": [3.23, 3.23, 5.213]}, "volume_per_atom_Å3": {"r²SCAN": 11.81, "HSE06": 11.94, "PBEsol": 11.77}, "bulk_modulus_GPa": {"r²SCAN": 150, "HSE06": 145, "PBEsol": 145}, "elastic_constants_in_r²SCAN_GPa": {"C11": 210, "C12": 130, "C13": 113, "C33": 222, "C44": 38, "C66": 40}, "band_gap_eV": {"r²SCAN": 1.26, "HSE06": 2.52, "PBEsol": 0.72}, "gap_under_pressure_meV_per_GPa": {"r²SCAN": 10.3, "HSE06": 16.1, "PBEsol": 9.9}}, "lowest_form": {"charge": -2, "net_spin_μB": 0, "structure_in_r²SCAN": {"point_group_within_0.1_Å": "m", "in_words": "One Cd has 4 O at 2.08 to 2.24 Å, and lies 0.30 Å from a site of Zn, which in the perfect crystal has 4 neighbours at a mean 1.97 Å. A site of Zn, which in the perfect crystal has 4 neighbours at a mean 1.97 Å, is empty, with 3 O at 2.07 to 2.18 Å and 1 O at 2.38 Å from its middle. The host's other largest moves are O by 0.40 Å and O by 0.36 Å.", "nearest_atoms_Å": ["Cd -0.73 0.42 -1.18", "O -1.04 0.61 0.87", "O 0.92 -0.54 -2.16", "O 2.49 0.61 0.49", "O 0.73 -2.48 0.47", "O -2.57 -0.48 -2.07", "O -0.87 2.48 -2.06", "O 0.73 -0.43 3.56"]}, "Bader_charges_and_volumes_in_r²SCAN": "Cd +1.21 e and 16.4 Å³; the perfect host's O -1.29 e and 13.1 Å³; the perfect host's Zn +1.29 e and 10.5 Å³", "elastic_dipole_eV": {"r²SCAN": [6.6, 6.6, 4.5, 0.7, -1.3, -0.1], "HSE06": [8.7, 8.6, 6.9, 0.7, -1.2, -0.1], "PBEsol": [6.2, 6.1, 4.7, 0.6, -1.1, -0.1]}, "relaxation_volume_Å3": {"r²SCAN": 6.3, "HSE06": 8.9, "PBEsol": 6.2}, "relaxation_volume_with_the_Fermi_level_at_the_conduction_band_Å3": {"r²SCAN": 3.0, "HSE06": 3.7, "PBEsol": 3.1}}, "saddle": {"charge": -2, "net_spin_μB": 0, "structure_in_r²SCAN": {"point_group_within_0.1_Å": "1", "in_words": "One Cd has 4 O at 2.11 to 2.19 Å, and lies on a site of Zn, which in the perfect crystal has 4 neighbours at a mean 1.97 Å. One Zn lies between the sites, with 2 O at 1.78 to 1.85 Å. A site of Zn, which in the perfect crystal has 4 neighbours at a mean 1.97 Å, is empty, with 3 O at 2.03 to 2.06 Å and 1 O at 2.30 Å from its middle. A site of Zn, which in the perfect crystal has 4 neighbours at a mean 1.97 Å, is empty, with 2 O at 1.87 to 1.99 Å and 2 O at 2.17 to 2.27 Å from its middle. The host's other largest moves are O by 0.32 Å and O by 0.32 Å.", "nearest_atoms_Å": ["Zn 0.82 0.27 0.02", "Cd -2.39 -0.69 -0.87", "O 0.79 -0.88 1.38", "O 0.79 1.36 -1.48", "O -0.67 -1.70 -1.53", "O 2.46 -1.61 -1.46", "O 2.44 2.02 0.96", "O -0.89 2.05 0.98", "O -2.49 1.35 -1.61", "O -2.48 -0.74 1.31", "O -4.20 -1.73 -1.54", "O 0.78 1.13 4.03"]}, "Bader_charges_and_volumes_in_r²SCAN": "Cd +1.19 e and 15.9 Å³; Zn +1.27 e and 12.1 Å³", "elastic_dipole_eV": {"r²SCAN": [7.2, 5.6, 4.7, -3.8, 0.0, 0.0], "HSE06": [9.8, 8.5, 7.5, -3.8, 0.0, 0.0], "PBEsol": [6.5, 5.1, 4.5, -3.5, 0.0, 0.0]}, "relaxation_volume_Å3": {"r²SCAN": 6.2, "HSE06": 9.5, "PBEsol": 5.9}, "relaxation_volume_with_the_Fermi_level_at_the_conduction_band_Å3": {"r²SCAN": 2.9, "HSE06": 4.3, "PBEsol": 2.8}}, "hop": {"largest_moves_between_its_ends": "Zn by (0.1, -1.8, -2.5) Å", "barrier_eV": {"r²SCAN": 1.09, "HSE06": 1.15, "PBEsol": 1.03}, "migration_dipole_eV": {"r²SCAN": [0.6, -0.9, 0.2, -3.8, 0.0, 0.0], "HSE06": [1.2, -0.2, 0.6, -3.8, 0.0, 0.0], "PBEsol": [0.4, -1.1, -0.1, -3.5, 0.0, 0.0]}, "migration_volume_Å3": {"r²SCAN": 0.0, "HSE06": 0.6, "PBEsol": -0.3}, "slopes_of_the_barrier": {"meV_per_%_of_biaxial_strain": {"(0 0 1)": {"r²SCAN": 6, "HSE06": -5, "PBEsol": 5}}, "meV_per_%_of_strain_under_uniaxial_stress": {"[1 0 0]": {"r²SCAN": -10, "HSE06": -11, "PBEsol": -9}, "[1 1 0], [0 1 0]": {"r²SCAN": 7, "HSE06": 4, "PBEsol": 7}}}, "classical_rates_with_an_assumed_prefactor_of_1e13_per_s": {"at_400_°C": {"log10_of_hops_per_s": {"r²SCAN": 4.8, "HSE06": 4.4, "PBEsol": 5.3}, "factor_at_1_GPa_of_pressure": {"r²SCAN": 1.0, "HSE06": 0.93, "PBEsol": 1.0}, "range_of_the_methods_in_decades": 0.9}}}, "agreement_of_the_methods": "Each of the defect's volumes and slopes has 3 methods. Of the 6 that aren't close to zero, they differ on the sign of 1 (the migration volume), and their range is a median 33% of the largest size.", "series_in_r²SCAN": {"hydrostatic_pressure": {"volume_change_%": [-1.5, 0.0, 1.5], "pressure_GPa": [2.33, 0.0, -2.17], "lowest_form": {"mean_distance_from_Cd_to_its_4_nearest_O_Å": [2.173, 2.177, 2.182], "mean_distance_from_an_empty_site_of_Zn_to_its_neighbours_Å": [2.151, 2.197, 2.243]}, "saddle": {"mean_distance_from_Cd_to_its_4_nearest_O_Å": [2.155, 2.163, 2.17], "mean_distance_from_an_empty_site_of_Zn_to_its_neighbours_less_any_that_has_left_its_site_Å": [2.055, 2.09, 2.124]}, "barrier_eV": [1.089, 1.093, 1.09]}, "biaxial_strain_on_(0 0 1)": {"strain_%": [-2.0, -1.0, 0.0, 1.0, 2.0], "stress_GPa": [-4.6, -2.27, 0.0, 2.19, 4.27], "volume_change_per_unit_strain": 0.98, "lowest_form": {"mean_distance_from_Cd_to_its_4_nearest_O_Å": [2.168, 2.171, 2.177, 2.184, 2.191], "mean_distance_from_an_empty_site_of_Zn_to_its_neighbours_Å": [2.108, 2.152, 2.197, 2.238, 2.274]}, "saddle": {"mean_distance_from_Cd_to_its_4_nearest_O_Å": [2.152, 2.157, 2.163, 2.169, 2.175], "mean_distance_from_an_empty_site_of_Zn_to_its_neighbours_less_any_that_has_left_its_site_Å": [2.04, 2.063, 2.09, 2.122, 2.152]}, "barrier_eV": [1.069, 1.083, 1.093, 1.094, 1.083]}, "uniaxial_stress_along_[1 0 0]_unless_another_is_named": {"strain_%": [-1.0, 0.0, 1.0], "stress_GPa": [-1.21, 0.0, 1.18], "volume_change_per_unit_strain": 0.26, "lowest_form": {"direction": ["[1 1 0]", null, "[1 0 0]"], "mean_distance_from_Cd_to_its_4_nearest_O_Å": [2.175, 2.177, 2.178], "mean_distance_from_an_empty_site_of_Zn_to_its_neighbours_Å": [2.184, 2.197, 2.21]}, "saddle": {"direction": ["[1 1 0]", null, "[1 0 0]"], "mean_distance_from_Cd_to_its_4_nearest_O_Å": [2.161, 2.163, 2.164], "mean_distance_from_an_empty_site_of_Zn_to_its_neighbours_less_any_that_has_left_its_site_Å": [2.082, 2.09, 2.096]}, "barrier_eV": [1.085, 1.093, 1.082]}}, "run_times": ["r²SCAN relaxation and search for lower states of the perfect supercell, in the DFT code (140 atoms): 112 s on 8 vCPUs (AMD EPYC).", "r²SCAN relaxation and search for lower states, in the DFT code (139 atoms): 193 s on 8 vCPUs (Intel Xeon).", "r²SCAN relaxations and searches for lower states under strain of the perfect supercell, in the DFT code, 4 runs (140 atoms): 156 to 310 s each on 8 vCPUs (AMD EPYC).", "r²SCAN relaxations and searches for lower states under strain, in the DFT code (139 atoms): 1,100 s on 8 vCPUs (Intel Xeon).", "r²SCAN saddle search and search for lower states, in the DFT code (139 atoms): 735 s on 8 vCPUs (AMD EPYC 9755).", "r²SCAN saddle searches and searches for lower states under strain, in the DFT code (139 atoms): 1,115 s on 8 vCPUs (Intel Xeon).", "HSE06 relaxation and search for lower states of the perfect supercell, in the DFT code (140 atoms): 24 s on one H200.", "HSE06 relaxation and search for lower states, in the DFT code (139 atoms): 28 s on one H100.", "HSE06 saddle search and search for lower states, in the DFT code (139 atoms): 36 s on one H100.", "PBEsol relaxation and search for lower states of the perfect supercell, in the DFT code (140 atoms): 54 s on 8 vCPUs (AMD EPYC).", "PBEsol relaxation and search for lower states, in the DFT code (139 atoms): 96 s on 8 vCPUs (Intel Xeon).", "PBEsol saddle search and search for lower states, in the DFT code (139 atoms): 112 s on 8 vCPUs (Intel Xeon)."]}